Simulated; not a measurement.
{"formula": "C14H11LiO4", "space_group": "P-1", "property": "point defect", "of": {"defect": "S on O's site", "site": ["O", "2i", 0.344, 0.2774, 0.0992]}, "method": {"name": "r²SCAN+rVV10 supercell at one k-point, searched from several starting structures in PBEsol, corrected for its size, and set against HSE06's band edges", "program": "VASP 6.6.1, with our DFT code for the band edges and the permittivity, and pydefect 0.10.1 for the correction"}, "notes": ["Charges from +2 to −2 were calculated, in a supercell of 120 atoms whose images lie 9.4 Å apart. There, at one mean-value k-point, away from Γ, VASP relaxed 16 defect structures with PBEsol, and then, with r²SCAN+rVV10, the best at each charge that the defect held. A relaxation stops, often at its first step in the second functional, once it is predicted to gain under 4 meV more in the first or 8 meV in the second, and that gain is counted. One that runs out of steps may have up to 50 meV left. The size correction (after Kumagai and Oba) uses a static permittivity of 2.6 to 4.2 by axis. Of three sites it is on the one that is lowest at a charge of 0, by 0.06 and 0.09 eV in PBEsol. Its other charges were started only there, and on another site its levels may differ. Of the four sites that O has, only three were calculated.", "An electron that might trap itself beside it wasn't sought. Only the nearest neighbours are listed, so longer bonds may be left out.", "The remaining notes are on the crystal's structure and ground state.", "The gap in r²SCAN+rVV10 is typically 20 to 30% too narrow, by our tests."], "caution": "Some of these results are doubtful; see the notes after them.", "values": {"stable_charges": null, "transition_levels": null, "formation_energy_with_fermi_level_at_valence_band_top_eV": null, "formation_energy_with_fermi_level_in_mid_gap_eV": null}, "structure": {"cell": {"a": 5.359, "b": 8.265, "c": 13.14, "alpha": 95.68, "beta": 94.6, "gamma": 95.04}, "sites": [["Li", "2i", 0.2034, 0.0586, 0.0614], ["H", "2i", 0.0467, 0.1635, 0.6307], ["H", "2i", 0.0278, 0.444, 0.9216], ["H", "2i", 0.079, 0.2206, 0.2246], ["H", "2i", 0.1387, 0.3697, 0.3989], ["H", "2i", 0.1622, 0.7743, 0.2094], ["H", "2i", 0.185, 0.6673, 0.4798], ["H", "2i", 0.3712, -0.0054, 0.2929], ["H", "2i", 0.3631, 0.4583, 0.2624], ["H", "2i", 0.4161, 0.7665, 0.0404], ["H", "2i", 0.444, 0.3235, 0.6035], ["H", "2i", 0.4291, 0.1423, 0.4672], ["C", "2i", 0.0118, 0.2948, 0.7778], ["C", "2i", 0.0292, 0.7131, 0.6241], ["C", "2i", 0.0615, 0.7977, 0.7218], ["C", "2i", 0.1288, 0.2608, 0.6884], ["C", "2i", 0.1194, 0.4173, 0.8523], ["C", "2i", 0.2119, 0.7338, 0.5559], ["C", "2i", 0.278, 0.9035, 0.7519], ["C", "2i", 0.3164, 0.9948, 0.857], ["C", "2i", 0.3533, 0.3498, 0.6732], ["C", "2i", 0.3451, 0.5057, 0.8374], ["C", "2i", 0.4277, 0.8398, 0.5855], ["C", "2i", 0.4618, 0.4717, 0.7476], ["C", "2i", 0.461, 0.9234, 0.6832], ["C", "2i", 0.4616, 0.6394, 0.9138], ["O", "2i", 0.1379, 0.9928, 0.9135], ["O", "2i", 0.3388, 0.6643, 0.9958], ["O", "2i", 0.344, 0.2774, 0.0992], ["O", "2i", 0.4673, 0.931, 0.115]], "relaxed_in": "r²SCAN+rVV10", "starting_structure": "a measured one from the Crystallography Open Database"}, "ground_state": {"method": "r²SCAN+rVV10", "program": "our DFT code", "energy_above_hull_meV_per_atom": 153, "magnetic_order": "none"}, "notes_on_the_results": {"notes": ["The band edges are HSE06's, by our DFT code, 4.4 eV apart. Aligned by the mean electrostatic potential, HSE06's valence-band top lies 0.35 eV below r²SCAN+rVV10's, and its conduction-band bottom 0.40 eV above r²SCAN+rVV10's, whose gap is 3.68 eV with the supercell's settings. Unless it is said below, a deep level stays put while those edges move, so its depth changes by that edge's shift.", "The defect's levels aren't settled, since at a charge of +2 the whole cell rearranged. Started from the same rearrangement, the perfect supercell gains nothing that matters in PBEsol, so the rearrangement is the defect's own, and reaches too far for this cell.", "The study goes on without counting those runs of the defect, so none of the numbers below is settled. That leaves no calculated state at a charge of +2, though one there may be stable. It may lie far lower, so any formation energy below may be far too high, and any charge beyond those that were calculated is a guess. As the Fermi level rises through the gap, the defect's charge goes from +1 to 0. (+1/0) lies 0.58 eV above the valence-band top and 3.85 eV below the conduction-band bottom.", "At a charge of 0, it has 1 C at 1.65 Å, where O had 1 C at 1.23 Å, and lies 0.6 Å off the site. At a charge of +1, with one unpaired electron and 68% of the atoms' spin on one S, it has 1 C at 1.72 Å, where O had 1 C at 1.23 Å, and lies 0.9 Å off the site.", "Formation energy, not settled: 0.81 eV with the Fermi level in mid-gap (0.23 eV at the valence-band top and 0.81 eV at the conduction-band bottom), with chemical potentials, counted from the elements at 0 K, of −0.26 eV for S and −2.56 eV for O, in equilibrium with elemental C, solid CH₄ from the Materials Project, solid H₂O from the Materials Project, solid Li₂CO₃ from the Materials Project and solid Li₂S·5H₂O (structure by analogy). By these energies the crystal can't form from H₂ and O₂ at 1000 K and 1 bar (−0.71 eV for H and −1.10 eV for O), so, of the growths that its competing phases allow, the one that needs the least of those gases is taken, whether or not it is the best. These energies put the crystal 153 meV per atom above its competing phases of other formulas, so it is taken as level with them, which narrows the chemical potentials' range or fixes them.", "At a charge of +1 the defect can capture an electron from the conduction-band bottom, which frees 3.85 eV. Its luminescence isn't settled, since its levels aren't, so these numbers are only for information. The atoms then move, by 4.5 amu^½ Å in mass-weighted distance, and give 0.72 eV to phonons, so the emission peaks at 3.14 eV. Of that relaxation, 0.12 eV is the correction for the cell's size, mostly for the ions' polarisation beyond it. The motion and its forces are only those within the cell. By the forces that set off that motion, the phonons' mean energy is 79 meV, and so the Huang–Rhys factor is 9.1. That makes the band 0.56 eV wide at half its height in the cold, and 0.59 eV at 300 K. The two states' parabolas cross 3.4 eV up, which is the classical barrier to capture without light. Any error in HSE06's gap passes into these energies.", "At a charge of +2 at least one starting structure didn't settle, or rearranged the whole cell, and is left out.", "These further numbers aren't settled. A state at a charge of +2 isn't counted, since the whole cell rearranged. If it is counted, then by r²SCAN+rVV10's own states, at +2, +1, 0 and −1, the uncounted state at a charge of +2 misses being stable by 0.31 eV.", "The remaining notes are on the crystal's structure and ground state.", "Its volume ends 5% smaller than in the measured structure from which it began. The calculation leaves out thermal and zero-point expansion."], "on_the_method": {"known_error": "This sort of defect wasn't checked systematically, but donors' levels deeper than 0.1 eV were 0.4 eV from measured ones on average, and anion vacancies' 0.6 eV; formation energies were 0.5 eV off for Schottky and Frenkel pairs, nearly all in halides, and a like calculation of neutral oxygen vacancies was 0.8 eV off."}}, "run_times": {"this_property": ["Our DFT code, r²SCAN single point, 2 runs (60 atoms): 10 s (18 k-points) and 20 s (80 k-points) on 16 vCPUs (AMD EPYC).", "Our DFT code, r²SCAN single point with band energies, 3 runs (60 atoms, 18 k-points): from 10 s (bands at 15 k-points) to 23 s (bands at 88 k-points) on 16 vCPUs (AMD EPYC), summing to 52 s.", "Our DFT code, HSE06 single point with band energies (60 atoms, 12 k-points, bands at 2 k-points): 2.4 min on 16 vCPUs (AMD EPYC).", "Our DFT code, r²SCAN single point with band energies (60 atoms, 36 k-points, bands at 4 k-points): 9 s on 16 vCPUs (AMD EPYC).", "Our DFT code, r²SCAN DFPT Γ-point phonons, permittivity and Born charges with their ground state (60 atoms, 18 k-points, further k-points of its own for the field's response): 89 s on 16 vCPUs (AMD EPYC).", "pydefect, finite-size charge corrections, 15 runs: 2 to 3 s each on 4 vCPUs (AMD EPYC), summing to 39 s.", "Its runs, timed or not, include those on the perfect crystal, and any on an element, but not those behind its hull of competing phases."]}}